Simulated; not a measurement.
{"property": "capture of carriers at a defect's level", "host": "monoclinic HfO₂", "formula": "HfO2", "space_group": "P2_1/c", "defect": "Se on a site of O", "symbol": "Se_O", "level": "(0/-1)", "lies_on": "site 2 of O's 2 kinds (3 Hf at a mean 2.08 Å in the crystal)", "series": ["Capture at the levels of Se_O in monoclinic HfO₂", "Capture at the (0/-1) level of Se_O in monoclinic HfO₂, alone and with a neighbouring defect", "Capture at the (0/-1) level of defects on a site of O in monoclinic HfO₂", "Capture at the (0/-1) level of Se on an anion's site, in several hosts"], "method": "Every value is calculated by DFT, and not measured, in our plane-wave PAW DFT code. Each is under its method's name: the screened hybrid HSE06; DD-r²SCAN, which is r²SCAN with a share of 1/ε∞ = 0.22 of unscreened exact exchange; the middle-range hybrid HISS; or plain r²SCAN, whose gap is too narrow. The cell has 144 sites, on r²SCAN's lattice, with one mean-value k-point and smooth cutoffs centred on 510 eV (HSE06 and HISS) and 540 eV (DD-r²SCAN and r²SCAN). Each charge's start came from a search of many sites, shapes and spins in r²SCAN and HSE06. HSE06 relaxed those starts. To find two states that a downhill path joins, one charge's structure is then given the other charge and relaxed. Each method relaxed both states at those spins, and followed each along the line through the minima, with closed shells kept unpolarised. Lower electronic states were searched for at both minima's structures, and not at the other points. The points take a looser SCF tolerance than the default, which moved a test's energy by under 0.2 meV. Where the carrier leaves its orbital on the defect, the difference of the two curves is extended as a straight line. Levels have Kumagai and Oba's correction (Phys. Rev. B 89, 195205), and count from that method's own band edges. The ions beyond the cell are added, as a second vibration that a point charge displaces, to the relaxation energies, Huang–Rhys factors, light, barriers and cross-sections. Cross-sections follow Alkauskas, Yan and Van de Walle (Phys. Rev. B 90, 075202), on each method's anharmonic curves. All take HSE06's electron–phonon coupling with the bands within 26 meV of the edge, uncorrected for the cell's charge, and a point charge's Sommerfeld factor at HSE06's harmonic mean mass. That analysis is by our own code. There is no spin–orbit coupling, dispersion term, vibrational entropy or narrowing of the gap by vibrations.", "lab_check": {"result": "This kind missed most of the marks that were set before it was compared with measurements. Only its levels passed. The figures are HSE06's, mostly for Si, Ge and GaN, and no gate oxide or silicon nitride was checked.", "levels": "Passed in HSE06 and DD-r²SCAN, and missed in the other two. 55 of 57 were found, and missed by 0.13 eV on average (10% of the gap), and by up to 0.67. DD-r²SCAN's missed by 0.13, HISS's by 0.18 and r²SCAN's by 0.28. Differences within a host missed by 0.14 eV, which is 90% of their mean size, though those over 0.2 eV had the right sign in 93% of pairs. The only three in oxides (Ga₂O₃ and ZnO) were all about 0.4 eV too shallow (34 to 71% of their depth). HSE06's gaps of GaN and AlN are 8% too narrow, and the other hybrids' 5 to 16% too wide. Oxides' gaps may be further off.", "relaxation_energies": "Missed. 20 were too large by 0.17 eV on average (53% of the measured mean), as an offset and not a factor, and the other hybrids' were larger still. In GaN about 0.07 eV of that comes from how the measured ones are defined. Changes within a host were good to 28%, and those over 0.1 eV had the right sign in 96% of pairs. Ten phonon energies were 37% too low, largely as they leave out the ions beyond the cell.", "light": "Missed. All 16 energies were too low, by 0.45 eV on average (17%; DD-r²SCAN's missed by 12% and HISS's by 11%) and by up to 1.3 in ZnO, though changes over 0.2 eV within a host all had the right sign. Ten widths in GaN were within 11% on average, but their order was unreliable.", "cross_sections": "Missed badly. 30 of 44 got a value. The 16 that release under three times their relaxation energy were off by a median factor of 10, and by up to 10⁵. The other 14 were off by a median factor of about 6,000, and by up to 10¹⁰ or more, nearly all too low, as were all 7 at attractive centres.", "barriers": "Missed. The cross-sections' own had a value for only 11, which missed by 0.02 eV on average, or as much as their size. Of the 16 classical barriers on the curves, 8 were under 0.1 eV, and the rest were 0.12 to 2.3 eV. So a high barrier or a small cross-section here doesn't show that the real capture is slow."}, "known_error": "A random sample, of 69 levels of 25 defects, was repeated in HSE06 in a cell about twice as large, at one k-point. In gaps over 2 eV the levels moved by 0.3% of the gap on average, the relaxation energies by 1.5% of their mean and the barriers by 5% of theirs. In narrower gaps those were 1.3%, 7% and 27%, the last mostly in a few cases. Cross-sections typically moved under twofold, but at worst by over 10⁵ (in Ge). By the later, fuller set of those repeats, about one in nine distances between the minima, and one in seven Huang–Rhys factors, moved by 10% or more. Searching 26 crossings in all coordinates changed their barriers by about 20% of their mean, and lowered 5 by over 0.1 eV. In a small cell, VASP's HSE06 repeated 172 sums of the two relaxation energies to 0.3% of their mean in the wider gaps, and to 0.5% in the narrower. In one more it ended in another electronic state, and was 55% higher. A barrier that rests on an extended curve is rough. Searching 47 defects again, with three times the random moves, found a state that was over 0.1 eV lower at 5 of their 154 stable charges (3%), all in oxides.", "definitions": "Q is the mass-weighted distance along the straight line from the higher charge's minimum (x = 0) to the lower's (x = 1). A charge's relaxation energy is its energy at the other's structure above its own minimum. Its phonon energy is from the cell's curvature along Q about that minimum, and its Huang–Rhys factor counts the phonons in its relaxation. A barrier on the curves is the least classical energy at which the two states meet, with the carrier at its band's edge. Tunnelling or a crossing off the line can make a real activation energy far lower, and a repulsive centre's field adds to it. Marcus's is (released − λ)²/4λ, for the mean relaxation energy λ, where the two are within twofold. A capture is inverted if it releases more than the final charge's relaxation energy. Light's energies are vertical ones, between the level and that band's edge. They're given where they lie in the gap and both charges keep the carrier on the defect, and don't show that it glows. A width is at half height, for a Gaussian. It takes one vibration along the line for all those in the cell, and so is narrower than they would give wherever soft and stiff ones both take part. A cross-section is for direct capture by many phonons alone, into one final structure, and is the coefficient over √(3kT/m), with the density-of-states mass. It leaves out capture through excited or hydrogen-like states, other vibrations, Auger capture and light, so a real one can be far larger. The carrier is taken to be in its band, though many oxides trap holes by themselves. A host's atom between the sites, with an empty site beside it, has sometimes just swung aside by about 1 Å, with its bonds whole. A small v is a vacancy.", "notes_with_values_in_HSE06_unless_they_name_another_method": ["In this host HSE06 traps a hole with no defect, about 0.11 eV from its band's edge. So a defect binds one only by as much as its level is deeper than that.", "Some of these results are doubtful; see the notes after them."], "band_gap_eV": {"HSE06": 5.72, "DD-r²SCAN": 6.58, "HISS": 6.58, "r²SCAN": 4.59}, "level_above_valence_band_eV": {"HSE06": 5.52, "DD-r²SCAN": 6.04, "HISS": 6.28, "r²SCAN": 4.66}, "distance_between_the_minima_u½Å": {"HSE06": 2.34, "DD-r²SCAN": 2.6, "HISS": 2.52, "r²SCAN": 1.99}, "longest_move_of_an_atom_Å": {"HSE06": 0.18, "DD-r²SCAN": 0.19, "HISS": 0.18, "r²SCAN": 0.15}, "part_of_each_relaxation_energy_from_ions_beyond_the_cell_eV": 0.28, "states": [{"charge": 0, "net_spin_μB": 0, "structure_in_HSE06": "One Se lies 0.82 Å from a 3-fold site of O, with 4 Hf at 2.45 to 2.94 Å and 8 O at 2.68 to 3.01 Å. Only an atom's twelve nearest neighbours are counted, and others may be as near as the last.", "relaxation_energy_eV": {"HSE06": 0.9, "DD-r²SCAN": 1.02, "HISS": 1.02, "r²SCAN": 0.72}, "phonon_energy_meV": {"HSE06": 31, "DD-r²SCAN": 30, "HISS": 31, "r²SCAN": 30}, "Huang_Rhys_factor": {"HSE06": 23.0, "DD-r²SCAN": 28.0, "HISS": 27.0, "r²SCAN": 18.0}}, {"charge": -1, "net_spin_μB": 1, "structure_in_HSE06": "One Se lies 0.80 Å from a 3-fold site of O, with 4 Hf at 2.45 to 2.95 Å and 8 O at 2.66 to 2.99 Å. Only an atom's twelve nearest neighbours are counted, and others may be as near as the last.", "relaxation_is_a_rough_one_from_an_extended_curve_in": "HSE06, DD-r²SCAN, HISS and r²SCAN", "relaxation_energy_eV": {"HSE06": 0.71, "DD-r²SCAN": 0.7, "HISS": 0.74, "r²SCAN": 0.59}, "phonon_energy_meV": {"HSE06": 27, "DD-r²SCAN": 27, "HISS": 28, "r²SCAN": 21}, "Huang_Rhys_factor": {"HSE06": 20.0, "DD-r²SCAN": 19.0, "HISS": 20.0, "r²SCAN": 18.0}}], "electron_capture": {"reaction": "Se_O(0) + e⁻ → Se_O(-1)", "centre": "neutral", "energy_released_eV": {"HSE06": 0.2, "DD-r²SCAN": 0.54, "HISS": 0.3, "r²SCAN": -0.07}, "barrier_rests_on_an_extended_curve_in": "HSE06, DD-r²SCAN and r²SCAN", "barrier_on_the_curves_eV": {"DD-r²SCAN": 0.01, "HISS": 0.08}, "Marcus's_barrier_eV": {"HSE06": 0.11, "DD-r²SCAN": 0.03, "HISS": 0.1, "r²SCAN": 0.2}, "absorbed_light_that_frees_the_carrier_eV": {"HSE06": 1.09, "DD-r²SCAN": 1.56, "HISS": 1.32, "r²SCAN": 0.64}, "doubts_on_the_cross_section": "A value over 2.7e-14 cm² passes what s-wave scattering allows at 300 K, so it only shows that the capture is very fast.", "direct_multiphonon_cross_section_at_300_K_cm²": {"HSE06": 2.8e-15, "DD-r²SCAN": 1.1e-13, "HISS": 7.5e-15, "r²SCAN": 3.4e-17}, "its_range_among_the_hybrids_in_decades": 1.6, "in_HSE06": {"coupling_eV_per_u½Å": 0.084, "coupling_taken_at": "Se_O(-1)", "Sommerfeld_factor_at_300_K": 1.0, "coefficient_at_300_K_cm³_per_s": 2.6e-08, "cross_section_cm²": {"150 K": 1.2e-15, "450 K": 4.5e-15}, "its_activation_energy_near_300_K_eV": 0.03}}, "hole_capture": {"reaction": "Se_O(-1) + h⁺ → Se_O(0)", "centre": "attractive", "energy_released_eV": {"HSE06": 5.52, "DD-r²SCAN": 6.04, "HISS": 6.28, "r²SCAN": 4.66}, "barrier_rests_on_an_extended_curve_in": "r²SCAN", "barrier_on_the_curves_eV": {"HSE06": "over 2.5", "DD-r²SCAN": "over 2.5", "HISS": "over 2.5", "r²SCAN": "over 2.5"}, "Marcus's_barrier_eV": {"HSE06": "over 2.5", "DD-r²SCAN": "over 2.5", "HISS": "over 2.5", "r²SCAN": "over 2.5"}, "emitted_light_eV": {"HSE06": 4.63, "DD-r²SCAN": 5.02, "HISS": 5.26, "r²SCAN": 3.94}, "its_width_at_0_K_eV": {"HSE06": 0.5, "DD-r²SCAN": 0.52, "HISS": 0.52, "r²SCAN": 0.48}, "doubts_on_the_cross_section": "In HSE06 the capture releases over three times its relaxation energy, where one vibration gives far too little, and other routes usually take over. The coupling along the line is very weak, as it is where symmetry forbids it, so other vibrations, or a band just past the edge, may carry the capture. An attractive centre often captures much faster through its hydrogen-like states.", "direct_multiphonon_cross_section_at_300_K_cm²": {"HSE06": "under 1e-24", "DD-r²SCAN": "under 1e-24", "HISS": "under 1e-24", "r²SCAN": "under 1e-24"}, "in_HSE06": {"coupling_eV_per_u½Å": 0.0038, "coupling_taken_at": "Se_O(-1)", "Sommerfeld_factor_at_300_K": 15.0}}, "agreement_between_methods": {"the_level_lies": {"in the gap's upper half": "HSE06, DD-r²SCAN and HISS", "outside the gap": "r²SCAN"}, "the_lower_barrier_on_the_curves_is": {"the electron's": "HSE06, DD-r²SCAN, HISS and r²SCAN"}, "the_electron's_capture_is": {"not inverted": "HSE06, DD-r²SCAN, HISS and r²SCAN"}, "the_hole's_capture_is": {"inverted": "HSE06, DD-r²SCAN, HISS and r²SCAN"}, "range_of_λ_among_the_hybrids_as_percent_of_its_mean": 9}, "atoms_in_HSE06": {"orbital_that_takes_the_carrier": "By Löwdin's projections at x = 0.5 and one k-point, which can make like atoms differ, it has 36% on Hf1 (mostly d), 16% on Hf6 (mostly d), 6% on Hf5 (mostly d) and 5% on Hf4 (mostly d), and 10% on the half of the atoms that is furthest from the defect.", "bonds_and_near_distances_that_change_most_Å_from_0_to_-1": ["Hf1–Hf6 3.25 → 3.09", "Hf5–O6 2.257 → 2.129", "Hf1–O4 2.144 → 2.244", "O5–Hf1 2.171 → 2.247", "Hf1–O6 2.064 → 2.131", "O1–Hf4 2.083 → 2.028", "Hf6–O7 2.004 → 2.051"], "columns": "atom | place at x = 0, in Å from the defect's middle | move to x = 1, in Å | moments at x = 0 and 1, in μB | Bader charges likewise", "nearest_atoms": ["Se1 | 0.00 0.00 0.00 | 0.05 -0.01 0.00 | 0.00 0.02 | -1.07 -1.08", "Hf1 | 2.30 0.78 -0.37 | 0.02 0.09 -0.03 | 0.00 0.36 | 2.64 2.37", "Hf2 | -1.08 -2.20 0.16 | 0.01 0.01 -0.01 | 0.00 0.00 | 2.64 2.63", "Hf3 | -0.47 0.29 -2.59 | 0.02 0.00 0.02 | 0.00 0.01 | 2.69 2.68", "O1 | 1.06 2.44 0.23 | -0.07 0.01 0.05 | 0.00 0.03 | -1.36 -1.36", "O2 | -2.03 -0.94 -1.60 | 0.01 0.00 0.00 | 0.00 0.00 | -1.41 -1.41", "O3 | -0.36 -1.59 2.24 | 0.00 0.00 0.00 | 0.00 0.00 | -1.36 -1.36", "O4 | 2.72 -0.78 1.04 | 0.02 0.00 0.01 | 0.00 0.01 | -1.40 -1.41", "Hf4 | -0.84 3.26 0.04 | -0.01 0.01 0.02 | 0.00 0.03 | 2.77 2.75", "O5 | 3.10 -0.84 -1.57 | 0.01 -0.03 -0.01 | 0.00 0.01 | -1.41 -1.41", "O6 | 3.70 1.88 -1.41 | 0.15 -0.01 -0.10 | 0.00 0.05 | -1.40 -1.43", "Hf5 | 4.69 0.23 -2.60 | -0.02 0.00 0.00 | 0.00 0.04 | 2.76 2.74", "Hf6 | 4.27 3.33 0.07 | -0.06 -0.05 -0.01 | 0.00 0.19 | 2.76 2.64", "O7 | 5.41 4.80 -0.67 | -0.02 -0.01 0.00 | 0.00 0.00 | -1.35 -1.36"]}, "curves_in_HSE06": {"columns": "x | Q in u½Å | the cell's energy in eV above its own minimum, of Se_O(0) | of Se_O(-1). Brackets mark a point that the curve leaves out, as one charge's electrons are changing their state there or before it, and a dash one that wasn't obtained.", "points": ["-2.07 | -4.83 | 2.604 | –", "-1.52 | -3.55 | 1.401 | (1.655)", "-0.99 | -2.32 | 0.600 | (0.876)", "-0.48 | -1.12 | 0.139 | (0.429)", "0.00 | 0.00 | 0.000 | (0.263)", "0.25 | 0.58 | 0.038 | (0.192)", "0.50 | 1.17 | 0.153 | 0.099", "0.75 | 1.75 | 0.344 | 0.027", "1.00 | 2.34 | 0.612 | 0.000", "1.58 | 3.69 | 1.526 | 0.171", "2.07 | 4.84 | 2.618 | 0.619", "2.58 | 6.03 | 4.053 | 1.411", "3.10 | 7.26 | 5.851 | 2.607"]}, "host_crystal": {"primitive_cell_Å": ["5.1136 0.0000 -0.0068", "0.0000 5.1816 0.0000", "-0.8647 0.0000 5.2237"], "supercell_matrix": [[-1, 2, -1], [1, 2, 1], [2, -1, -1]], "nearest_image_Å": 12.4, "means_over_directions_in_r²SCAN": {"optical_permittivity": 4.55, "static_permittivity": 17.6, "mean_longitudinal_optical_phonon_meV": 83}, "masses_of_one_band_and_valley_in_HSE06": {"electron": {"density_of_states": 1.6, "harmonic_mean": 1.3}, "hole": {"density_of_states": 3.1, "harmonic_mean": 2.7}}}, "notes_on_the_results": {"notes_with_values_in_HSE06_unless_they_name_another_method": ["In r²SCAN the level lies outside the gap, so one of the two charges would give up its carrier to a band."]}, "run_times": ["HSE06 relaxation and search for lower electronic states in our DFT code, 3 runs (144 atoms): 29 to 36 s each on one H100.", "HSE06 in our DFT code: both charges' relaxations, the points of both curves, and the searches for lower electronic states (144 atoms): 230 s on one H100.", "HSE06 relaxation of the perfect supercell, and band edges in the primitive cell, in our DFT code (144 atoms): 19 s on one H200.", "HSE06 electron–phonon couplings with the band edges in our DFT code (144 atoms): 116 s on one H100.", "DD-r²SCAN in our DFT code: both charges' relaxations, the points of both curves, and the searches for lower electronic states (144 atoms): 288 s on one H100.", "DD-r²SCAN relaxation of the perfect supercell, and band edges in the primitive cell, in our DFT code (144 atoms): 17 s on one H200.", "HISS in our DFT code: both charges' relaxations, the points of both curves, and the searches for lower electronic states (144 atoms): 276 s on one H100.", "HISS relaxation of the perfect supercell, and band edges in the primitive cell, in our DFT code (144 atoms): 49 s on one H200.", "r²SCAN in our DFT code: both charges' relaxations, the points of both curves, and the searches for lower electronic states (144 atoms): 1,791 s on 32 vCPUs (AMD EPYC 9755).", "r²SCAN relaxation of the perfect supercell, and band edges in the primitive cell, in our DFT code (144 atoms): 20 s on 32 vCPUs (AMD EPYC)."]}